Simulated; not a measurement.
{"material": "amorphous Ta₆₆Bi₁₄La₁₂Zr₈ oxide", "family": "optical oxide films and glasses", "design": {"base": "Ta", "second": "La", "second_percent": 12, "third": "Zr", "third_percent": 8, "fourth": "Bi", "fourth_percent": 14}, "nominal_atomic_percent": {"Bi": 4.38, "La": 3.75, "O": 68.75, "Ta": 20.62, "Zr": 2.5}, "method": "One cell of this glass, which learned potentials quenched from the melt and DFT then relaxed. One cell's values scatter about the glass's. Springs kept the hot anions from pairing. So fast a quench leaves more disorder than a real glass has, and the composition may really crystallise or unmix. VASP then calculated the cells in r²SCAN+rVV10 at one k-point, without spin. A cell counts as relaxed if no force is over 0.15 eV/Å. A learned potential proposes how the ions follow a strain or a field, and directions in which it slides are pinned. That can leave one cell's modulus a fifth too high. The moduli are Voigt's averages, an upper bound. Neighbours are counted within 1.32 times the cation's usual distance to its three nearest anions, and their means are over the cations. The mean bond length averages each kind of bond's median. The formation energy is from the elements' crystals and molecules, whose runs had their own cutoff and k-meshes, with no correction. The electrons' responses are plain r²SCAN's. The spectrum is of independent electrons on a finer mesh, with the empty bands raised by HSE06's shift. Tauc's line is fitted where α is 30,000 to 200,000 per cm, and no gap is given where it ends well below the cells' lowest transitions. The index is at 633 nm, from ε∞ in a finite field, with that spectrum's dispersion.", "check_against_measurements": {"summary": "Against measurements on dense films and bulk glasses of oxides and oxynitrides, this method's mean error, and its root-mean-square error in a change, were: density 1% low and 5% (45 cases); Young's modulus 18% low and 21% (29 cases); index 1% high and 3% (34 cases); dielectric constant κ 3% low and 37% (76 cases); Tauc gap 13% low and 23% (31 cases, and 1 with no value). Over amorphous materials of all sorts, they were 1% high and 2% for 50 bond lengths, and 1% high and 13% for 53 coordination numbers. No formation energy or thermal conductivity was compared.", "properties": {"density": {"bar": "met", "least_change_taken_as_resolved": "12%"}, "Young's modulus": {"bar": "missed, with an error in a change of 21% (23% among films), against a bar of 11% and 64% for predicting no change", "least_change_taken_as_resolved": "26%"}, "refractive index": {"bar": "missed, with an error in a change of 4.1% among films, against a bar of 3.5% and 19% for predicting no change", "least_change_taken_as_resolved": "7%"}, "dielectric constant κ": {"bar": "missed, with an error in a change of 37% (45% among films), against a bar of 15% and 90% for predicting no change", "least_change_taken_as_resolved": "57%"}, "Tauc gap": {"bar": "missed, with an error in a change of 23%, against a bar of 9% and 39% for predicting no change", "least_change_taken_as_resolved": "26%"}, "mean bond length": {"bar": "missed, with an error in a change of 2.7% among films, against a bar of 2% and 22% for predicting no change", "least_change_taken_as_resolved": "4%"}, "mean coordination number": {"bar": "missed, with an error in a change of 13% (15% among films), against a bar of 10% and 69% for predicting no change", "least_change_taken_as_resolved": "17%"}}}, "atoms_in_the_cell": {"Bi": 4, "La": 4, "O": 71, "Ta": 22, "Zr": 2}, "density_g_per_cm3": 7.591, "youngs_modulus_gpa": 96.584, "mean_coordination": 6.031, "mean_bond_length_angstrom": 2.119, "formation_energy_ev_per_atom": -3.018, "bulk_modulus_gpa": 73.052, "shear_modulus_gpa": 37.739, "failures": [], "structure_from_the_learned_potential": {"cubic_cell_side_angstrom": 11.395, "positions_angstrom": {"Bi": [[10.874, 1.322, 4.096], [8.009, 3.976, 9.7], [2.2, 8.006, 3.935], [7.923, 10.948, 0.503]], "La": [[7.604, 9.055, 6.796], [2.38, 7.207, 10.74], [3.673, 9.528, 6.838], [7.834, 5.54, 4.609]], "O": [[4.069, 1.743, 10.939], [0.358, 1.35, 7.307], [8.184, 0.009, 9.745], [6.519, 2.13, 10.226], [9.47, 1.608, 6.11], [10.23, 2.051, 2.125], [5.792, 1.979, 7.387], [4.472, 6.596, 9.935], [7.024, 4.642, 2.324], [7.53, 0.153, 7.207], [5.633, 8.265, 7.877], [9.645, 4.787, 8.531], [3.293, 0.495, 6.646], [1.568, 1.103, 3.403], [5.834, 4.445, 8.524], [3.859, 9.079, 2.393], [8.223, 2.285, 8.26], [5.865, 4.337, 0.054], [7.161, 6.518, 9.657], [6.564, 9.928, 2.514], [1.403, 7.936, 6.024], [10.068, 8.159, 2.372], [9.626, 10.572, 2.433], [3.469, 5.68, 1.081], [7.017, 2.053, 1.564], [2.418, 0.07, 9.518], [2.999, 2.726, 8.18], [5.735, 7.21, 1.32], [4.458, 3.794, 5.692], [3.949, 7.652, 5.223], [11.062, 7.565, 7.868], [9.466, 9.384, 11.378], [6.531, 1.351, 4.759], [2.385, 5.574, 5.312], [4.453, 0.206, 3.361], [4.175, 3.369, 1.683], [6.949, 9.026, 11.317], [1.613, 5.71, 9.143], [8.08, 10.554, 4.603], [0.118, 3.167, 4.738], [8.651, 8.579, 8.865], [4.979, 5.595, 3.542], [0.981, 5.387, 0.761], [10.056, 10.336, 7.48], [10.6, 9.239, 5.113], [7.459, 3.894, 6.191], [5.169, 11.149, 9.184], [9.561, 4.893, 2.252], [1.374, 10.314, 7.433], [5.975, 6.166, 6.229], [9.459, 6.614, 11.28], [8.049, 7.901, 4.312], [3.997, 9.248, 11.093], [1.221, 2.727, 0.536], [1.825, 4.201, 3.158], [5.627, 10.001, 5.519], [10.051, 5.354, 5.36], [9.277, 2.99, 0.138], [11.194, 0.055, 0.477], [0.526, 5.279, 6.777], [1.045, 9.865, 2.496], [3.828, 5.609, 7.45], [2.77, 11.299, 1.031], [2.54, 9.998, 4.605], [2.587, 7.976, 8.368], [0.247, 6.25, 3.443], [8.506, 6.837, 6.775], [0.447, 8.096, 0.512], [8.523, 2.887, 3.953], [10.744, 1.665, 9.746], [5.503, 11.137, 0.532]], "Ta": [[2.268, 4.119, 1.449], [6.693, 0.758, 8.838], [9.22, 9.242, 3.83], [6.116, 11.029, 4.107], [5.51, 2.526, 0.477], [0.059, 9.175, 6.882], [2.031, 6.391, 7.519], [10.952, 1.9, 0.186], [5.349, 5.416, 1.638], [3.789, 11.218, 10.848], [7.654, 2.102, 6.112], [2.622, 11.075, 2.979], [10.994, 9.65, 1.252], [8.327, 7.911, 10.482], [5.588, 6.497, 8.551], [10.07, 5.985, 7.23], [2.091, 0.997, 7.879], [4.403, 5.797, 5.321], [8.557, 3.273, 2.158], [0.578, 4.946, 4.76], [5.272, 9.134, 1.211], [4.609, 3.43, 7.479]], "Zr": [[9.86, 0.893, 8.025], [10.742, 6.371, 1.485]]}}, "structure_relaxed_by_dft": {"cubic_cell_side_angstrom": 11.354, "positions_angstrom": {"Bi": [[10.756, 1.295, 4.175], [7.883, 4.0, 9.684], [2.183, 7.972, 3.917], [7.886, 10.968, 0.495]], "La": [[7.603, 9.088, 6.74], [2.359, 7.133, 10.685], [3.685, 9.546, 6.847], [7.804, 5.604, 4.57]], "O": [[3.871, 1.85, 10.877], [0.336, 1.381, 7.301], [8.133, 0.051, 9.668], [6.414, 2.181, 10.094], [9.457, 1.564, 6.123], [10.255, 2.009, 2.147], [5.769, 2.005, 7.312], [4.475, 6.62, 9.904], [7.008, 4.491, 2.468], [7.475, 0.162, 7.115], [5.648, 8.268, 7.845], [9.546, 4.792, 8.47], [3.253, 0.542, 6.61], [1.56, 1.137, 3.398], [5.863, 4.446, 8.49], [3.883, 8.825, 2.427], [8.164, 2.295, 8.189], [5.996, 4.206, 0.114], [7.155, 6.472, 9.622], [6.491, 9.936, 2.371], [1.292, 7.873, 5.99], [10.027, 8.122, 2.356], [9.586, 10.544, 2.378], [3.507, 5.615, 1.045], [7.073, 1.995, 1.587], [2.397, 0.034, 9.496], [2.978, 2.729, 8.203], [5.84, 7.023, 1.3], [4.407, 3.778, 5.671], [3.879, 7.623, 5.316], [11.031, 7.533, 7.929], [9.451, 9.351, 11.304], [6.402, 1.394, 4.728], [2.367, 5.545, 5.356], [4.425, 0.203, 3.252], [4.26, 3.331, 1.717], [6.904, 9.047, 11.258], [1.621, 5.657, 9.097], [8.038, 10.605, 4.479], [0.123, 3.147, 4.758], [8.618, 8.539, 8.823], [4.972, 5.599, 3.541], [0.99, 5.345, 0.775], [9.993, 10.306, 7.492], [10.481, 9.217, 5.142], [7.456, 3.912, 6.105], [5.093, 11.126, 9.094], [9.504, 4.864, 2.313], [1.353, 10.298, 7.401], [5.958, 6.141, 6.229], [9.387, 6.577, 11.268], [7.923, 7.954, 4.231], [4.164, 9.29, 11.12], [1.26, 2.698, 0.539], [1.856, 4.204, 3.163], [5.596, 9.975, 5.432], [10.013, 5.361, 5.314], [9.245, 2.976, 0.221], [11.206, 0.032, 0.45], [0.496, 5.26, 6.767], [1.034, 9.808, 2.518], [3.837, 5.577, 7.459], [2.783, 11.194, 1.032], [2.554, 9.972, 4.604], [2.557, 7.959, 8.331], [0.275, 6.237, 3.416], [8.487, 6.888, 6.688], [0.464, 8.046, 0.507], [8.593, 2.633, 3.993], [10.684, 1.693, 9.743], [5.563, 0.238, 0.403]], "Ta": [[2.294, 4.089, 1.445], [6.63, 0.781, 8.735], [9.184, 9.226, 3.779], [6.087, 11.033, 4.041], [5.472, 2.301, 0.46], [0.032, 9.132, 6.901], [2.019, 6.37, 7.464], [10.938, 1.894, 0.227], [5.37, 5.191, 1.642], [3.791, 11.248, 10.801], [7.644, 2.122, 6.005], [2.573, 11.056, 2.987], [10.968, 9.607, 1.215], [8.293, 7.906, 10.453], [5.586, 6.494, 8.504], [10.022, 5.986, 7.203], [2.058, 1.012, 7.871], [4.385, 5.774, 5.308], [8.559, 3.18, 2.179], [0.57, 4.921, 4.75], [5.302, 8.848, 1.257], [4.567, 3.445, 7.466]], "Zr": [[9.792, 0.91, 8.05], [10.688, 6.309, 1.493]]}}, "run_times": ["melt and quench on the learned potential PET-MAD-S 1.6 (with VASP's single points, to correct its pressure), 6 runs (99 to 103 atoms): 7,829 to 9,067 s each on 4 vCPUs (AMD EPYC).", "r²SCAN+rVV10 relaxation in VASP, 6 runs (99 to 103 atoms): 656 to 3,435 s each on 16 vCPUs (AMD EPYC, Intel Xeon).", "r²SCAN response to a field in VASP, 4 runs (99 to 102 atoms): 1,529 to 3,345 s each on 16 vCPUs (Intel Xeon).", "r²SCAN response to a field in VASP (again, by damped steps, as the Born charges had missed their sum rule), 4 runs (99 to 102 atoms): 2,303 to 5,988 s each on 16 vCPUs (AMD EPYC, Intel Xeon).", "r²SCAN+rVV10 force constants in VASP, 4 runs (99 to 102 atoms): 649 to 1,115 s each on 16 vCPUs (AMD EPYC, Intel Xeon).", "r²SCAN+rVV10 elastic constants in VASP, 6 runs (99 to 103 atoms): 1,047 to 2,082 s each on 16 vCPUs (AMD EPYC, Intel Xeon).", "HSE06 levels in VASP, 4 runs (99 to 102 atoms): 445 to 640 s each on 16 vCPUs (AMD EPYC, Intel Xeon).", "r²SCAN optical spectrum in VASP, 4 runs (99 to 102 atoms): 738 to 2,422 s each on 16 vCPUs (AMD EPYC, Intel Xeon)."]}